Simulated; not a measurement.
{"formula": "SrIrN", "space_group": "P4_2/mmc", "property": "electric field gradients and quadrupole couplings", "method": {"name": "r²SCAN", "program": "dft", "known_error": "These runs use's own PAW data, which differ from the ground state's."}, "notes": ["The gradients are for atoms at rest. Vzz is the tensor's principal value of largest size. A coupling is the size of eQVzz/h, for the isotope's tabulated quadrupole moment Q (Stone, IAEA, INDC(NDS)-0833, 2021).", "Spin–orbit coupling is left out, which can move the gradients at and beside Ir. In our tests it moved some heavy elements' by next to nothing, and Bi's in Bi₂Se₃ by over half."], "caution": "Some of these results are doubtful; see the notes after them.", "structure": {"cell": {"a": 3.752, "c": 7.915}, "sites": [["Sr", "2e", 0, 0, 0.25], ["Ir", "2b", 0.5, 0.5, 0], ["N", "2c", 0, 0.5, 0]], "relaxed_in": "r²SCAN", "starting_structure": "a calculated one from the Alexandria database"}, "values": {"sites": {"Sr": {"Vzz_1e21_V_per_m2": -4.16, "asymmetry": 0.0, "isotope": "87Sr", "quadrupole_coupling_size_MHz": 30.7, "highest_NQR_line_MHz": 5.12}, "Ir": {"Vzz_1e21_V_per_m2": -55.8, "asymmetry": 0.05, "Vzz_axis": "at right angles to c (towards a neighbouring N)", "isotope": "191Ir", "quadrupole_coupling_size_MHz": 1101, "highest_NQR_line_MHz": 551}, "N": {"Vzz_1e21_V_per_m2": -4.8, "asymmetry": 0.02, "isotope": "14N", "quadrupole_coupling_size_MHz": 2.37, "highest_NQR_line_MHz": 1.79}}}, "ground_state": {"method": "r²SCAN", "program": "dft", "energy_above_hull_meV_per_atom": 0, "magnetic_order": "none"}, "notes_on_the_results": {"notes": ["Among the atoms of Ir, Vzz lies along 2 different directions.", "By Löwdin's projections in the DFT code, Ir's d orbitals hold 7.75 electrons, and dxy + dx²−y² − (dxz + dyz)/2 − dz² is +1.02, with z along the axis of Vzz. These counts move charge from anions to cations, so they compare only between sites with like neighbours, and to about 0.03 electron. A positive imbalance makes Vzz more positive, but uneven p orbitals, which aren't counted, often outweigh it.", "The gradient at Ir is less sure than the known error says.", "At Sr and N, a coarser mesh of k-points may change the gradient by up to a quarter, or by 0.04 × 10²¹ V/m² where it is small."]}, "run_times": {"this_property": ["r²SCAN single point with electric field gradients (6 atoms, 3,388 k-points): 32 s on 4 vCPUs (Intel Xeon).", "r²SCAN single point with electric field gradients on a coarser k-mesh as a check (6 atoms, 1,620 k-points): 18 s on 4 vCPUs (Intel Xeon).", "r²SCAN single point (6 atoms, 784 k-points): 13 s on 4 vCPUs (AMD EPYC).", "Together these used 4.2 vCPU-minutes."]}}